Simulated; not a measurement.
{"formula": "MnB", "space_group": "Cmcm", "property": "dilute substitutional solute", "of": {"solute": "Te"}, "method": {"name": "r²SCAN supercell, relaxed in a fixed cell and corrected for its strain", "program": "dft", "known_error": "In pure non-magnetic metals, plain r²SCAN missed 22 measured heats of solution by 0.13 eV on average and up to 0.5, 32 changes of volume by 0.6 Å³ and up to 3.8, with transition metals' the worst, and 18 bindings with a vacancy by 0.07 eV and up to 0.2, and all three heats at saturation were 0.3 to 0.7 eV too high; no compound was checked; no magnet was checked in this functional."}, "notes": ["One atom of Te took the place of one of Mn or B in a ferromagnetic supercell of 96 atoms that repeats every 9.7 Å, and the atoms were relaxed in the fixed cell. Each of two unlike sites was calculated.", "The remaining notes are on the crystal's structure and ground state.", "r²SCAN can give a metal moments that are too large, or that the real one lacks, and can choose the wrong order."], "structure": {"cell": {"a": 2.972, "b": 7.625, "c": 2.945}, "sites": [["Mn", "4c", 0, 0.1441, 0.25], ["B", "4c", 0, 0.4316, 0.25]], "relaxed_in": "r²SCAN", "starting_structure": "a calculated one from the Materials Cloud three-dimensional crystals database, as copied in the data set Massive Atomic Diversity"}, "values": {"replaces": "Mn", "heat_of_solution_from_its_element_eV": 6.77, "chemical_potential_of_the_replaced_atom_for_that_heat_from_its_element_eV": -0.82, "heat_of_solution_at_saturation_eV": 7.16, "change_of_volume_Å3_per_solute_atom": 11.5}, "ground_state": {"method": "r²SCAN", "program": "dft", "energy_above_hull_meV_per_atom": 11, "magnetic_order": "ferromagnetic"}, "notes_on_the_results": {"notes": ["Its heat of solution on Mn is 6.77 eV, counted from trigonal Te (space group P3_121). That is for the growth of the host that favours the solute most, with a chemical potential, counted from the element at 0 K, of −0.82 eV for Mn, in equilibrium with solid MnB₂ from the Materials Project. The heat would be 6.92 eV on B, in the growth that favours each. So those differences needn't be site preferences. The Te prefers the site of Mn to that of B by 0.98 eV where the host is grown poorest in Mn, and the site of B to that of Mn by 0.67 eV where it is poorest in B. At saturation the heat on Mn is 7.16 eV, with chemical potentials, counted from the elements at 0 K, of −0.39 eV for Te and −0.82 eV for Mn, in equilibrium with solid MnB₂ from the Materials Project and solid MnTe from our own calculations. That heat depends on how stable solid MnTe really is, for which only a predicted structure was used. The higher the heat at saturation, the less dissolves.", "With the Te on Mn, relaxing moves the nearest atoms: 7 B by 0.14 to 0.28 Å outwards. The Te ends 0.19 Å off the site, and as nearest neighbours has 7 B at 2.28 to 2.47 Å and 4 Mn at 2.56 Å. By the cell's stress and the host's bulk modulus, each atom of Te would swell the crystal by 11.5 Å³, or 138% of a mean atom's volume. For the fixed cell's strain, 0.08 eV has been taken off its energy there. For a large misfit, larger cells changed the heats by up to 0.2 eV in our three tests, and may change them by more. The Te has next to no moment. It changes the crystal's net moment by −2.42 μB.", "On B the Te would change the volume by +21.8 Å³, and has 2 B at 2.18 Å and 7 Mn at 2.29 to 2.44 Å.", "No site between the atoms was calculated. Each cell was relaxed again after the Te had been pushed 0.3 Å off its place, so that no symmetry could hold it. That gained no more than 0.02 eV. A lower form may still have been missed. Zero-point motion and the entropy of vibrations are left out.", "The remaining notes are on the crystal's structure and ground state.", "The crystal lies 11 meV per atom above another structure of this formula, a measured one (COD 4003013) in space group Pnma."]}, "run_times": {"this_property": ["Choice of a supercell: 4 s on 16 vCPUs (AMD EPYC).", "r²SCAN single point (4 atoms, 4,608 k-points, spin-polarised): 39 s on 16 vCPUs (AMD EPYC).", "r²SCAN single point, 4 runs (spin-polarised): from 32 s (4 atoms, 4,608 k-points) to 5.5 min (96 atoms, 192 k-points) on 16 vCPUs (AMD EPYC), summing to 11 min.", "r²SCAN relaxation in a fixed cell, 6 runs (96 atoms, 3×3×3 k-mesh, spin-polarised): from 98 s (4 steps) to 4.1 min (5 steps) on 16 vCPUs (AMD EPYC), summing to 18 min.", "Together these used 8.1 vCPU-hours.", "Its runs, timed or not, include those on the perfect crystal, but not any shared ones behind its elements' energies and its competing phases."]}}